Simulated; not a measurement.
{"material": "amorphous Al₅₅Ca₂₆Si₁₉ oxide", "nominal_atomic_percent": {"Al": 22.31, "Ca": 10.55, "O": 59.43, "Si": 7.71}, "how_its_cells_were_made": "The learned potential PET-MAD-S 1.6 cooled 6 melts of about 99 atoms (starting temperature 3600 to 4200 K) at 79 to 92 K/ps, with its pressure corrected to DFT's, to 45% of their starting temperature, and then to 300 K in a few ps. VASP, in r²SCAN+rVV10 without spin, then relaxed each glass's atoms and volume at 0 K. Springs kept the hot anions from pairing. So fast a quench leaves more disorder than a real glass has, and the composition may really crystallise or unmix.", "cell": "Number 1 of 6. One cell's values scatter about the glass's.", "atoms_in_the_cell": {"Al": 22, "Ca": 10, "O": 59, "Si": 8}, "structure": {"method": "A learned potential's quench, last relaxed in r²SCAN+rVV10 by our DFT code.", "cubic_cell_side_angstrom": 10.788, "positions_angstrom": {"Al": [[10.77, 4.09, 7.42], [5.16, 3.2, 8.22], [1.54, 7.87, 0.45], [8.59, 0.33, 4.62], [3.31, 4.03, 6.42], [4.67, 7.57, 4.92], [2.37, 8.65, 6.68], [8.03, 4.9, 8.58], [5.87, 2.43, 5.38], [1.01, 3.97, 4.86], [8.08, 0.25, 9.92], [7.61, 9.99, 1.98], [0.31, 7.49, 8.26], [10.67, 5.36, 10.07], [6.61, 3.11, 10.55], [0.06, 9.5, 5.41], [8.69, 3.36, 6.02], [0.08, 0.73, 8.52], [4.01, 3.72, 3.76], [8.98, 9.7, 7.42], [6.26, 5.35, 6.31], [1.98, 3.02, 9.16]], "Ca": [[2.04, 4.16, 1.31], [6.58, 5.13, 2.88], [2.51, 1.07, 6.25], [8.5, 2.58, 1.95], [0.77, 0.32, 0.62], [8.78, 7.76, 10.48], [1.82, 6.85, 4.33], [5.71, 10.55, 7.26], [4.98, 9.27, 0.65], [9.27, 6.81, 6.04]], "O": [[5.92, 6.36, 4.94], [5.32, 9.18, 5.23], [4.12, 0.68, 1.3], [10.53, 4.48, 0.94], [2.48, 2.07, 10.63], [1.46, 4.48, 9.88], [7.67, 10.42, 8.31], [1.85, 0.37, 2.75], [1.8, 9.86, 5.51], [10.14, 4.38, 5.66], [9.03, 3.66, 7.77], [1.63, 0.16, 9.1], [7.67, 1.75, 10.63], [2.42, 6.64, 1.35], [3.35, 2.93, 8.07], [7.53, 6.03, 7.31], [4.13, 5.02, 2.41], [8.83, 4.64, 3.11], [6.49, 0.63, 4.95], [5.14, 7.14, 1.1], [8.84, 1.81, 5.42], [9.44, 8.22, 8.26], [5.76, 1.94, 7.16], [4.14, 0.36, 3.91], [0.48, 8.92, 1.47], [0.52, 2.43, 8.31], [2.71, 9.06, 10.62], [7.04, 3.86, 5.77], [8.87, 5.59, 9.93], [0.51, 7.84, 6.41], [5.7, 3.21, 3.75], [0.34, 7.15, 10.16], [10.74, 5.72, 8.12], [4.15, 0.01, 9.66], [10.49, 10.6, 7.1], [8.7, 8.67, 2.17], [8.78, 9.51, 5.64], [6.02, 9.74, 2.72], [3.31, 7.37, 5.98], [5.0, 2.45, 10.1], [7.35, 9.81, 0.24], [3.11, 2.62, 2.69], [3.81, 7.51, 3.36], [0.7, 4.89, 3.33], [6.57, 4.01, 9.03], [10.66, 8.18, 4.04], [8.19, 0.52, 2.9], [10.69, 1.83, 2.16], [4.81, 4.7, 7.1], [10.16, 6.7, 1.97], [2.82, 4.72, 4.73], [3.97, 2.66, 5.42], [6.92, 3.97, 1.16], [1.1, 2.19, 4.61], [1.56, 4.02, 6.62], [1.84, 8.43, 8.41], [9.85, 0.24, 9.87], [10.43, 0.03, 4.19], [3.53, 9.83, 7.56]], "Si": [[5.54, 10.35, 4.14], [10.16, 5.12, 2.38], [0.55, 1.18, 3.47], [10.2, 8.23, 2.51], [3.95, 6.59, 2.0], [3.33, 1.05, 2.69], [3.93, 1.34, 10.57], [2.75, 9.77, 9.07]]}}, "density": {"method": "The volume that VASP's r²SCAN+rVV10 gave after the learned potential's quench.", "known_error": "It was 4% from the measured density (root mean square) in 45 oxide glasses and dense films.", "g_per_cm3": 2.86}, "thermal_conductivity": {"method": "Calculated by the harmonic theory of Allen and Feldman, in r²SCAN+rVV10 without spin, by our plane-wave PAW DFT code. That relaxed the cell's atoms again at its volume, to 0.003 eV/Å, and found its force constants by perturbation theory, at 500 eV and Γ. They were interpolated to 4×4×4 wavevectors, with the long-ranged forces of the Born charges. A mode's diffusivity sums its couplings to the others by the heat flux, and we gave that sum's delta function a Gaussian's standard deviation of 1.4 meV, which is four spacings of the lower half of the modes. The modes have Bose–Einstein statistics, and the structure is frozen at every temperature. Anharmonicity, the long free paths of sound waves, any electrons' heat and a film's interfaces are left out.", "known_error": "It usually reads low, and it failed its check on films. For about 55 bulk oxide glasses at room temperature, it gave a median 0.8 of the measured value, and 0.65 to 1.1 for eight in ten. About a quarter of those were measured as diffusivities, which we multiplied by our own heat capacities. For 19 oxide and nitride films the median was 0.8 too, but that range was 0.5 to 1.6, and it predicted the changes between one laboratory's films no better than assuming none. In–Zn and In–Ga–Zn oxides read 0.45 to 0.75, and no oxide of Hf or Zr could be checked. Other temperatures are nearly unchecked, and the cold values can be much lower still, as Si₃N₄'s was at 100 K.", "at_300_k_w_per_m_k": 1.06, "along_x_y_and_z_at_300_k_w_per_m_k": [1.1, 0.985, 1.1], "by_temperature_w_per_m_k": {"100 K": 0.479, "150 K": 0.704, "200 K": 0.864, "250 K": 0.979, "300 K": 1.06, "400 K": 1.17, "500 K": 1.23, "600 K": 1.27}}, "dielectric_response": {"method": "Perturbation theory in r²SCAN+rVV10 by our DFT code, on a shifted 2×2×2 mesh, with the ions' part from the harmonic modes at Γ. One soft mode can dominate that part in a cell.", "known_error": "These weren't themselves checked against measurements. In 356 oxide cells both constants were a median 2% above those of a method in VASP, whose static constant erred by about 25% against measured oxides. That one was 1.6 to 1.8 times too high for five of nine films with much La or Zr, and only 0.4 to 0.6 of the four highest measured constants, those of Nb₂O₅, SrTa₂O₆, LaLuO₃ and a bismuth borate.", "electronic_dielectric_constant": 2.68, "static_dielectric_constant": 8.43, "mean_born_charges_e": {"Al": 2.64, "Ca": 2.35, "O": -1.81, "Si": 3.1}}, "run_times": ["r²SCAN+rVV10 relaxation, perturbation theory with a field and Allen–Feldman sums in our DFT code (99 atoms): 406 s on 16 vCPUs (AMD EPYC)."]}